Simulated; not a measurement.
{"formula": "ZrSBr", "space_group": "Pmmn", "property": "relaxed structure and formation energy", "method": {"name": "r²SCAN+rVV10", "program": "dft", "known_error": "On layered crystals in our tests, it missed measured formation enthalpies by 0.08 eV per atom and volumes by 1.9% on average. Its competing phases and elements may have used any of our builds. Put on one zero, their energies agreed within 0.13 meV per atom in nine of ten, but about one magnetic run in fifty ended in another state."}, "notes": ["The hull is built from a list of measured and predicted phases of these elements, in the same method. Most of those were relaxed by a learned potential and then loosely by DFT, which in a few left the potential's cell as it was.", "In our tests the cohesive energies of 22 transition metals missed by 0.4 eV per atom on average, and a compound carries its elements' errors in proportion.", "The states at the Fermi level are averaged over about 0.1 eV.", "Our list of phases has no other structure of this formula, so none was compared."], "values": {"formation_energy_eV_per_atom": -1.765, "energy_above_hull_meV_per_atom": 0, "cohesive_energy_eV_per_atom": 5.28, "band_gap_eV": 0.0, "states_at_fermi_level_per_eV_per_atom": 0.36, "unenhanced_sommerfeld_coefficient_mJ_per_K2_per_mol_of_atoms": 0.86, "density_g_per_cm3": 4.64, "volume_Å3_per_atom": 24.22, "magnetic_order": "none", "dimensions_of_bonding": 2, "is_polar": false, "nearest_neighbours_Å": {"Zr–S": 2.54, "Zr–Br": 2.73}, "neighbours": {"Zr": "4 S (2 at 2.54 and 2 at 2.58 Å) and 2 Br at 2.73 Å [ZrS₄Br₂ octahedron, angles 86 to 93°]", "S": "4 Zr (2 at 2.54 and 2 at 2.58 Å)", "Br": "2 Zr at 2.73 Å (86° apart)"}, "shortest_distances_of_other_pairs_Å": {"Zr–Zr": 3.52}, "lowest_mixture_of_other_formulas": [{"formula": "ZrBr4", "space_group": "P2/c", "share_of_atoms": 0.417, "formation_energy_eV_per_atom": -1.582, "structure_is_by_analogy": true}, {"formula": "Zr2S3", "space_group": "C2/m", "share_of_atoms": 0.417, "formation_energy_eV_per_atom": -1.889, "structure_is_by_analogy": true}, {"formula": "ZrS", "space_group": "P-6m2", "share_of_atoms": 0.167, "formation_energy_eV_per_atom": -1.906, "structure_is_by_analogy": true}], "energy_above_that_mixture_meV_per_atom": -1}, "structure": {"origin_choice": 2, "cell": {"a": 3.721, "b": 5.064, "c": 7.714}, "sites": [["Zr", "2a", 0.25, 0.25, 0.1035], ["S", "2b", 0.25, 0.75, 0.1291], ["Br", "2b", 0.25, 0.75, 0.6377]], "relaxed_in": "r²SCAN+rVV10", "before_relaxation": {"source": "a calculated one from the Alexandria database", "space_group": "Pmmn", "origin_choice": 2, "cell": {"a": 3.73, "b": 5.088, "c": 8.696}, "sites": [["Zr", "2a", 0.25, 0.25, 0.0933], ["S", "2b", 0.25, 0.75, 0.1161], ["Br", "2b", 0.25, 0.75, 0.6739]]}}, "notes_on_the_results": {"notes": ["DFT reaches this structure both by itself and after a learned potential has taken the relaxation's first steps. No distortion of lower symmetry was looked for, except any that an order of spins or orbitals brings, so the crystal may be unstable against one.", "Through its 4 S and 2 Br, Zr shares edges with 6 Zr, and corners with 2 Zr (Zr–S–Zr 171°).", "The strongest bonds, judged by their lengths, form layers, and the shortest contact between those is Br–Br at 3.79 Å.", "The formation energy is relative to ω-Zr (lower in r²SCAN+rVV10 than its usual form), orthorhombic S₈ and solid Br₂.", "No lower state came from starting with parallel or opposed spins."]}, "run_times": {"relaxation_and_ground_state": ["The learned potential PET-MAD, first guess at the structure, which DFT may not use (6 atoms): 10 s on 4 vCPUs (Intel Xeon).", "r²SCAN+rVV10 single point, 12 runs: from 5 s (6 atoms, 60 k-points, spin-polarised) to 41 s (6 atoms, 210 k-points, spin-polarised, light settings) on 4 vCPUs, summing to 2.5 min.", "r²SCAN+rVV10 single point, 7 runs (12 atoms, spin-polarised, light settings): from 5 s (128 k-points) to 12 s (120 k-points) on 16 vCPUs (AMD EPYC), summing to 55 s.", "r²SCAN+rVV10 relaxation, 3 runs (6 atoms): from 8 s (108 k-points, 6 steps) to 13 s (240 k-points, 8 steps) on 4 vCPUs, summing to 31 s.", "r²SCAN+rVV10 relaxation (6 atoms, 600 k-points, 5 steps): 13 s on 16 vCPUs (AMD EPYC).", "r²SCAN+rVV10 single point with band energies (6 atoms, 320 k-points, bands at 275 k-points): 14 s on 4 vCPUs (AMD EPYC).", "Together these used 32 vCPU-minutes."]}}